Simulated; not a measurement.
{"formula": "AgCd2InS4", "space_group": "Cm", "property": "spin–orbit splittings at the band edges", "method": {"name": "r²SCAN with spin–orbit coupling", "program": "dft", "known_error": "In our tests on 11 semiconductors with no atom heavier than tellurium, r²SCAN's split-off energies were typically 5% under the measured ones (in Carrier and Wei, arXiv:cond-mat/0403409), while its gaps are usually too narrow, and its spin splittings have had only one test against measurement (Sakano et al., arXiv:1205.3005)."}, "notes": ["The bands, and so the gap, were made self-consistent with spin–orbit coupling, with no atom moved.", "The remaining notes are on the crystal's structure and ground state.", "r²SCAN+rVV10 puts Cu's and Ag's filled d levels too high, so such a compound's gap is typically 0.6 to 1.1 eV too narrow, and can close."], "caution": "Some of these results are doubtful; see the notes after them.", "values": {"r²SCAN_gap_without_the_coupling_eV": 0.61, "r²SCAN_gap_with_the_coupling_eV": 0.6, "valence_top_at": "Γ", "conduction_bottom_at": "Γ", "valence_spin_splitting_meV": 0, "valence_spin_splitting_coefficient_α_eV_Å": 0.24, "conduction_spin_splitting_meV": 0, "conduction_spin_splitting_coefficient_α_eV_Å": 0.05}, "structure": {"cell": {"a": 15.053, "b": 4.11, "c": 7.151, "beta": 116.96}, "sites": [["Ag", "2a", 0, 0, 0], ["Cd", "2a", 0.2413, 0, 0.5728], ["Cd", "2a", 0.7507, 0, 0.0965], ["In", "2a", 0.4919, 0, 0.5238], ["S", "2a", 0.1868, 0, 0.1893], ["S", "2a", 0.4279, 0, 0.7795], ["S", "2a", 0.6784, 0, 0.6935], ["S", "2a", 0.9433, 0, 0.2934]], "relaxed_in": "r²SCAN+rVV10", "starting_structure": "a calculated one from the Materials Project"}, "ground_state": {"method": "r²SCAN+rVV10", "program": "dft", "energy_above_hull_meV_per_atom": 27, "magnetic_order": "none"}, "notes_on_the_results": {"notes": ["r²SCAN's gap with the coupling, 0.60 eV, is well under HSE06's with spin–orbit coupling, 1.25, which can make the spin splittings many times too large.", "Without the coupling, neither edge is a threefold level that lies clear of the other bands, so no split-off energy is given.", "Spins at the valence edge: the band's two branches lie within 1 meV of each other. Near Γ they part by 2αk, with a linear coefficient α of 0.24 eV Å along [0 1 0] and next to nothing across it. The spins keep mostly to one axis, along [2 0 −3]. Their component along it makes up 98% of their squared length, with each direction of k weighted by its splitting squared. By the same measure, Rashba's pattern makes up 61%.", "Spins at the conduction edge: the band's two branches lie within 1 meV of each other. Near Γ they part by 2αk, with a linear coefficient α of 0.05 eV Å roughly across [1 0 3] and next to nothing along it. The spins turn the opposite way to k as k goes round the point, in Dresselhaus's pattern. Their component along any one axis makes up at most 72% of their squared length, with each direction of k weighted by its splitting squared. By the same measure, Rashba's pattern makes up 6%."]}, "run_times": {"this_property": ["r²SCAN single point, 2 runs (8 atoms): 7 s (48 k-points) and 18 s (192 k-points) on 4 vCPUs (AMD EPYC).", "r²SCAN single point with band energies (8 atoms, 135 k-points, bands at 204 k-points): 14 s on 16 vCPUs (AMD EPYC).", "r²SCAN single point with band energies (8 atoms, 135 k-points, bands at 5 k-points): 13 s on 4 vCPUs (AMD EPYC).", "r²SCAN+SOC single point with band energies (8 atoms, 80 k-points, with a search for the band edges over many further k-points): 27 s on 16 vCPUs (AMD EPYC).", "Together these used 13 vCPU-minutes."]}}